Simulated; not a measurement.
{"formula": "GeSeS", "space_group": "P2_1/c", "property": "point defect", "of": {"defect": "Se vacancy"}, "method": {"name": "r²SCAN+rVV10 supercell at one k-point, searched from several starting structures in PBEsol, corrected for its size, and set against HSE06's band edges", "program": "VASP 6.6.1, with our DFT code for the band edges and the permittivity, and pydefect 0.10.1 for the correction", "known_error": "Seven anion vacancies' levels were 0.6 eV from measured ones on average; formation energies were 0.5 eV off for Schottky and Frenkel pairs, nearly all in halides, and a like calculation of neutral oxygen vacancies was 0.8 eV off."}, "notes": ["Charges from +2 to −2 were calculated, in a supercell of 48 atoms whose images lie 11.5 Å apart. There, at one mean-value k-point, away from Γ, VASP relaxed 14 defect structures with PBEsol, and then, with r²SCAN+rVV10, the best at each charge that the defect held. A relaxation stops, often at its first step in the second functional, once it is predicted to gain under 4 meV more in the first or 8 meV in the second, and that gain is counted. One that runs out of steps may have up to 50 meV left. The size correction (after Kumagai and Oba) uses a static permittivity of 5.7 to 8.2 by axis.", "The remaining notes are on the crystal's structure and ground state.", "The gap in r²SCAN+rVV10 is typically 20 to 30% too narrow, by our tests."], "caution": "Some of these results are doubtful; see the notes after them.", "values": {"host_band_gap_eV": 2.61, "stable_charges": [2, 0, -1, -2], "transition_levels": [{"charges": "+2/0", "above_valence_band_eV": 0.52, "below_conduction_band_eV": 2.09}, {"charges": "0/-1", "above_valence_band_eV": 1.9, "below_conduction_band_eV": 0.71}, {"charges": "-1/-2", "above_valence_band_eV": 2.06, "below_conduction_band_eV": 0.55}], "formation_energy_with_fermi_level_at_valence_band_top_eV": {"+2": 0.44, "+1": 1.1, "0": 1.48, "-1": 3.38, "-2": 5.44}, "formation_energy_with_fermi_level_in_mid_gap_eV": 1.48, "growth_for_these_energies": {"favours_the_defect": "most", "chemical_potentials_from_elements_at_0_K_eV": {"Se": -0.42}, "in_equilibrium_with": ["the phases into which the crystal would decompose, in its place", "solid GeSe₂ from the Materials Project", "solid GeSe from Alexandria"]}, "opposite_growth": {"chemical_potentials_from_elements_at_0_K_eV": {"Se": 0.0}, "in_equilibrium_with": ["the phases into which the crystal would decompose, in its place", "elemental Se"], "adds_to_formation_energy_eV": 0.42}, "unpaired_electrons": {"+2": 0, "0": 0, "-1": 1, "-2": 0}, "capture_of_a_carrier": {"charge_before": -1, "captures": "hole", "zero_phonon_line_eV": 1.9, "relaxation_energy_eV": 0.63, "mean_phonon_energy_meV": 20, "huang_rhys_factor": 30.8, "classical_barrier_to_nonradiative_capture_eV": 0.64, "emission_peak_if_radiative_eV": 1.27, "emission_width_at_300_K_eV": 0.43}}, "structure": {"cell": {"a": 6.207, "b": 8.434, "c": 5.989, "beta": 99.86}, "sites": [["Ge", "4e", 0.1269, 0.1388, 0.1275], ["Se", "4e", 0.2529, 0.6076, 0.5073], ["S", "4e", 0.2533, 0.1385, 0.4985]], "relaxed_in": "r²SCAN+rVV10", "starting_structure": "a calculated one, made by putting other elements into a structure from the Materials Project or the Crystallography Open Database and relaxing it with the learned potential PET-OMat"}, "ground_state": {"method": "r²SCAN+rVV10", "program": "our DFT code", "energy_above_hull_meV_per_atom": 7, "magnetic_order": "none"}, "notes_on_the_results": {"notes": ["Aligned by the mean electrostatic potential, HSE06's valence-band top lies 0.32 eV below r²SCAN+rVV10's, and its conduction-band bottom 0.32 eV above r²SCAN+rVV10's, whose gap is 1.97 eV with the supercell's settings. Unless it is said below, a deep level stays put while those edges move, so its depth changes by that edge's shift.", "The level (+2/0) takes more than one electron at once (negative U), and there the charge +1 lies 0.15 eV higher.", "At a charge of +2, one Ge atom nearby moves 1.2 Å away from the site, and then has 2 S at 2.19 to 2.23 Å and 2 Se at 2.37 to 2.58 Å, while one other Ge atom moves 0.7 Å away from the site. At a charge of 0, its 2 nearest Ge (at first 2.37 Å away) move about 0.1 Å inwards. At a charge of −1, with one unpaired electron and 78% of the atoms' spin on two Ge and three S, its 2 nearest Ge (at first 2.37 Å away) move about 0.3 Å inwards. At a charge of −2, its 2 nearest Ge (at first 2.37 Å away) move about 0.45 Å inwards.", "These energies put the crystal 7 meV per atom above its competing phases of other formulas, which is within the functional's error, so it is taken as level with them, which narrows the chemical potentials' range or fixes them.", "At a charge of −1 the defect can capture a hole from the valence-band top, which frees 1.90 eV. The atoms then move, by 8.0 amu^½ Å in mass-weighted distance, and give 0.63 eV to phonons, so the emission peaks at 1.27 eV. Of that relaxation, 0.06 eV is the correction for the cell's size, mostly for the ions' polarisation beyond it. The motion and its forces are only those within the cell. By the forces that set off that motion, the phonons' mean energy is 20 meV, and so the Huang–Rhys factor is 31. That makes the band 0.27 eV wide at half its height in the cold, and 0.43 eV at 300 K. The two states' parabolas cross 0.64 eV up, which is the classical barrier to capture without light. Any error in HSE06's gap passes into these energies. Stiff modes rule the phonons' mean energy, so the Huang–Rhys factor is a lower bound. In our tests in GaN, this method's emission peaks were 0.15 to 0.9 eV too low.", "The charge −1 is stable by only 0.08 eV, which is within this method's error, so it may not be stable at all. Only the nearest neighbours are listed, so longer bonds may be left out. HSE06 often makes so wide a gap too narrow, by a few tenths of an eV or, in the widest, by over 2 eV, so levels may lie further from one edge or both than is given, and one just inside the true gap may be missed. The edges' error also passes into the formation energies of charged states, and of those with a shallow or localised carrier."]}, "run_times": {"this_property": ["Our DFT code, r²SCAN single point, 2 runs (12 atoms): 9 s (36 k-points) and 17 s (126 k-points) on 4 vCPUs (AMD EPYC).", "Our DFT code, r²SCAN single point with band energies, 2 runs (12 atoms, 36 k-points): 8 s (bands at 56 k-points) and 12 s (bands at 95 k-points) on 16 vCPUs (AMD EPYC).", "Our DFT code, r²SCAN single point with band energies, 3 runs (12 atoms): from 13 s (36 k-points, bands at 30 k-points) to 17 s (60 k-points, bands at 4 k-points) on 4 vCPUs (AMD EPYC), summing to 46 s.", "Our DFT code, HSE06 single point with band energies (12 atoms, 45 k-points, bands at 6 k-points): 2.6 min on 16 vCPUs (AMD EPYC).", "Our DFT code, r²SCAN DFPT Γ-point phonons, permittivity and Born charges with their ground state (12 atoms, 60 k-points, further k-points of its own for the field's response): 53 s on 16 vCPUs (AMD EPYC).", "pydefect, finite-size charge corrections, 15 runs: 2 to 3 s each on 4 vCPUs, summing to 33 s.", "Its runs, timed or not, include those on the perfect crystal, and any on an element, but not those behind its hull of competing phases."]}}